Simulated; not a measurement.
{"formula": "Sn2Sb", "space_group": "I4/mmm", "property": "relaxed structure and formation energy", "method": {"name": "r²SCAN+rVV10", "program": "dft"}, "notes": ["The values with spin–orbit coupling rest on a further run, with no atom moved. All the others leave it out.", "The hull is built from a list of measured and predicted phases of these elements, in the same method. Most of those were relaxed by a learned potential and then loosely by DFT, which in a few left the potential's cell as it was.", "The states at the Fermi level are averaged over about 0.1 eV.", "The formation energy is relative to grey Sn and rhombohedral Sb.", "Our list of phases has no other structure of this formula, so none was compared."], "structure": {"cell": {"a": 3.815, "c": 11.161}, "sites": [["Sn", "4e", 0, 0, 0.3471], ["Sb", "2a", 0, 0, 0]], "relaxed_in": "r²SCAN+rVV10", "before_relaxation": {"source": "a calculated one from the Alexandria database", "space_group": "I4/mmm", "cell": {"a": 3.797, "c": 11.611}, "sites": [["Sn", "4e", 0, 0, 0.3456], ["Sb", "2a", 0, 0, 0]]}}, "values": {"formation_energy_eV_per_atom": 0.184, "energy_above_hull_meV_per_atom": 193, "cohesive_energy_eV_per_atom": 3.06, "band_gap_eV": 0.0, "states_at_fermi_level_per_eV_per_atom": 0.46, "unenhanced_sommerfeld_coefficient_mJ_per_K2_per_mol_of_atoms": 1.09, "density_g_per_cm3": 7.34, "volume_Å3_per_atom": 27.08, "magnetic_order": "none", "formation_energy_with_spin_orbit_eV_per_atom": 0.189, "band_gap_with_spin_orbit_eV": 0.0, "states_at_fermi_level_with_spin_orbit_per_eV_per_atom": 0.47, "dimensions_of_bonding": 3, "is_polar": false, "nearest_neighbours_Å": {"Sn–Sb": 3.19}, "neighbours": {"Sn": "4 Sb at 3.19 Å and 5 Sn (1 at 3.41 and 4 at 3.46 Å)", "Sb": "8 Sn at 3.19 Å [cube]"}, "shortest_distances_of_other_pairs_Å": {"Sb–Sb": 3.82}, "lowest_mixture_of_other_formulas": [{"formula": "SnSb", "space_group": "C2/m", "share_of_atoms": 0.667, "formation_energy_eV_per_atom": -0.014, "structure_is_by_analogy": true}, {"formula": "Sn", "share_of_atoms": 0.333}], "energy_above_that_mixture_meV_per_atom": 193}, "notes_on_the_results": {"notes": ["DFT reaches this structure both by itself and after a learned potential has taken the relaxation's first steps. No distortion of lower symmetry was looked for, except any that an order of spins or orbitals brings, so the crystal may be unstable against one.", "No lower state came from starting with parallel or opposed spins."], "on_the_method": {"known_error": "On compounds with a large volume per atom in our tests, it missed measured formation enthalpies by 0.06 eV per atom and volumes by 1.7% on average. Its competing phases and elements may have used any of our builds. Put on one zero, their energies agreed within 0.13 meV per atom in nine of ten, but about one magnetic run in fifty ended in another state."}}, "run_times": {"relaxation_and_ground_state": ["The learned potential PET-MAD, first guess at the structure, which DFT may not use (3 atoms): 11 s on 4 vCPUs (Intel Xeon).", "r²SCAN+rVV10 single point, 9 runs: from 5 s (3 atoms, 400 k-points, light settings) to 12 s (6 atoms, 196 k-points, spin-polarised, light settings) on 4 vCPUs (Intel Xeon), summing to 69 s.", "r²SCAN+rVV10 single point (6 atoms, 288 k-points, spin-polarised, light settings): 4 s on 16 vCPUs (Intel Xeon).", "r²SCAN+rVV10 relaxation, 3 runs (3 atoms): from 10 s (200 k-points, 5 steps) to 22 s (512 k-points, 10 steps) on 4 vCPUs (Intel Xeon), summing to 43 s.", "r²SCAN+rVV10 relaxation (3 atoms, 2,700 k-points, 7 steps): 25 s on 16 vCPUs (Intel Xeon).", "r²SCAN+rVV10 single point with band energies (3 atoms, 576 k-points, bands at 256 k-points): 11 s on 4 vCPUs (Intel Xeon).", "r²SCAN+rVV10 single point with density of states (3 atoms, 1,728 k-points): 19 s on 4 vCPUs (Intel Xeon).", "r²SCAN+rVV10+SOC single point with density of states (3 atoms, 1,728 k-points): 13 s on 16 vCPUs (Intel Xeon).", "Together these used 21 vCPU-minutes."]}}